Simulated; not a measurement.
{"reaction": "[TiO(H₂O)₅]²⁺ + NH₃ ⇌ [TiO(NH₃)(H₂O)₄]²⁺ + H₂O", "what": "Exchange of hydroxide, oxide or water for NH₃, to give Ti(IV) with 1 × ammonia, at a net charge of +2", "ligand": {"name": "ammonia", "as_a_neutral_molecule": "NH₃", "SMILES_without_its_movable_protons,_and_with_its_donors_numbered": "[NH3:1]"}, "about": "An equilibrium in water at 25 °C and infinite dilution, of the sort that decides what wet etches, cleans and polishes dissolve and keep in solution. A complex here has one central atom, and is given in its lowest form found, with whatever number of bound waters that has. Ions and ligands are crossed to fill series, so many of these species would really precipitate, polymerise or react further, or form too slowly to be seen, and none of that is considered.", "series": ["Exchange of hydroxide, oxide or water for NH₃, to give M(IV) with 1 × ammonia, at a net charge of +2", "Exchange of hydroxide, oxide or water for L, with a charge of 0, to give Ti(IV) with 1 × L, at a net charge of +2", "Exchange of hydroxide, oxide or water for NH₃, to give Ti(IV) with n × ammonia, at a net charge of +2", "Exchange of hydroxide, oxide or water for NH₃, to give Ti(IV) with 1 × ammonia, at a net charge of q"], "method": {"solvent": "There are two models of the water, both inside a continuum. The fuller one gives each solute 12 explicit outer waters, beyond any that are bound to its centre. The other has no outer waters. The continuum has no hydrogen bonds, and hydrates small or highly charged ions too weakly, so without outer waters a reaction that neutralises charge is often too favourable by many powers of ten.", "structures": "The learned potential OrbMol-v2, with a cheap continuum and corrections from DFT, searched the number of bound waters, the donors, the protons' places, the shape and the conformation. The lowest forms were then relaxed in B3LYP-D4 by PySCF, in C-PCM water with SMD's radii, with def2-SVP on H to F, def2-TZVP on heavier atoms (less the main groups' f functions), and diffuse functions on N, chalcogens and halogens. They were ranked by their free energy in ωB97M-V, the main method, less 8 kJ/mol for each bound water, which is our estimate of its gain from outer waters. The lowest was given outer waters, as were any close second and any likely form with one or two more bound waters, which may last only among outer ones. The lowest of those was then taken, by that method and the potential's vibrations, or by DFT's own where those were in doubt. It's used in every method. The model with no outer waters uses the form from which that cluster was begun, which needn't be its own lowest. Except under its clusters, a species is described below as it is with no outer waters.", "outer_waters": "The learned potential searched about 250 arrangements of the outer waters on that form, and B3LYP-D4 relaxed the whole of the likeliest cluster in which the solute keeps its protons and ligands. Its vibrations are from one-sided differences of DFT's forces, less the potential's estimate of their anharmonic error. A solute X has the chemical potential of X(H₂O)₁₂, less that of (H₂O)₁₂ at a twelfth of the liquid's concentration. One minimum so stands for the liquid's many arrangements. Bound waters may come off as it relaxes, which leaves more than 12 outer ones, and those further ones are subtracted at water's own chemical potential. The solute's conformation isn't searched again among the waters, so it may keep an inner hydrogen bond that they would really open. A free ligand, or an ion with only water's ligands, usually has the mean of two or three independent searches. Any CCSD(T) value with outer waters is ωB97M-V's, plus what CCSD(T) changes in the reaction without them, in which each proton is for this counted as H₃O⁺ less H₂O. There is none if a species has another form among the waters.", "free_energies": "All methods share the terms for nuclear motion: a rigid rotor with B3LYP-D4's unscaled harmonic vibrations, from differences of its forces, with Grimme's free-rotor entropy for modes under about 100 cm⁻¹. Small imaginary wavenumbers, which waters' nearly free turns often give, count as real. The terms include the spin's multiplicity and the symmetry number, which for a complex and its clusters is that of its donors on the nearest ideal polyhedron, halved if it's chiral and its ligand isn't. A linear complex has the whole molecule's, if that is larger. Other forms, conformers and orbital degeneracy aren't counted. Solutes are at 1 mol/L, and water is the pure liquid.", "stand_ins": "So it searched again, with a closed-shell element standing in for the centre, for the outer waters of [TiO(H₂O)₅]²⁺, and for the outer waters of [TiO(NH₃)(H₂O)₄]²⁺. DFT relaxed both results with the real element, and the second was taken if it was clearly lower or a new form.", "energies": "Final energies are single points by PySCF, in the def2-TZVPD basis with density fitting, in SMD's continuum of water at 25 °C, with SMD18's radii for Br and I and at least 2 Å for each metal. Elements past Kr have def2's scalar-relativistic core potentials, and there is no other relativity, no spin–orbit coupling and no counterpoise correction. The second continuum is C-PCM, with 1.2 times the van der Waals radii (1.32 Å for H, and at least 2.4 Å for metals) and no surface tensions. The values in a vacuum are on the same structures. There most ions with two or more negative charges don't bind their last electrons, which only the basis holds in. CCSD(T) is a composite estimate of its basis limit in a vacuum, with ωB97M-V's solvation energy added: Hartree–Fock in quadruple zeta, MP2's correlation extrapolated from triple and quadruple zeta (both by PySCF), and Psi4's DLPNO-CCSD(T) less its local MP2 in triple zeta, with its normal cut-offs, but for a tight one on pairs and looser ones on triples. The bases are jun-cc-pV(n+d)Z for H, B to F and Al to Cl, cc-pwCVnZ for the d block, and aug-cc-pwCVnZ less its highest diffuse shell for the heavier p block, with core potentials from Cu on. The d block's outer cores and the heavier p block's d shells are correlated, and other cores are frozen. On 14 small reactions of ours, the local approximation was 0.014 eV (0.6% of their mean size) from canonical CCSD(T) on average, and at most 0.04 eV (3%), and bound every complex a little too weakly. The local approximation can err more for a metal's oxo ions than for other species. On seven such reactions it was within 0.04 eV of canonical CCSD(T) for four, and off by 1.0, 2.2 and 2.3 powers of ten for the rest, the last being for HMnO₄'s pKa with no outer waters, which it puts at −2.0 against the canonical −4.3 (about 50% off).", "water": "With outer waters, a water molecule's chemical potential is the step from (H₂O)₁₂ to (H₂O)₁₃, by the means of about 16 searches of each. Without them, it's that of one molecule in the continuum, at 55.34 mol/L.", "properties": "Charges, spins and Wiberg's bond orders are of ωB97M-V's orbitals in SMD, in intrinsic atomic orbitals that are built on the free atoms' Hartree–Fock orbitals. The frontier levels are that calculation's too, where the lowest empty one is often a diffuse state, and the dipole is about the centre of mass.", "tests": "Of 464 species that were searched again with twice the starts, 13 came out over 14 kJ/mol lower with outer waters, which is 2.5 powers of ten in a constant, and 13 as much higher. The largest fall was 25 kJ/mol. Of 925 searches of outer waters on ions that had several, 1 ended over 25 kJ/mol above their middle one, or the lower of two. Such a stray is left out, but wouldn't be noticed in a complex with a ligand, which nearly always has only one. In 189 reactions with no outer waters, ωB97M-V/def2-QZVPPD was 2.9 kJ/mol from the main method on average (4.2% of their free energies' mean size). In 189 reactions with no outer waters, ωB97M-V by Psi4 was 0.9 kJ/mol from the main method on average (1.3% of their free energies' mean size).", "runs": "The runs below include those on rival forms, whose warnings needn't apply to the forms that are used."}, "results": [{"model": "with 12 outer waters", "equation": "[TiO(H₂O)₅]²⁺ + NH₃ ⇌ [TiO(NH₃)(H₂O)₄]²⁺ + H₂O", "known_error": "We found too few measured constants of this sort to check it. As a rough guide, this is the check of our binding constants. Against 553 binding constants that were measured, or follow from measured constants, ωB97M-V's values with 12 outer waters were 2.5 powers of ten off on average (50% of their mean size), with a mean error of +1.8.", "scatter": "Independent searches of one solute's outer waters scatter by about 6 kJ/mol, which here is a standard deviation of about 1.4 in the value.", "log₁₀ K of exchange": {"ωB97M-V": 7.0, "PBE0-D3(BJ)": 6.8, "r²SCAN-D4": 6.2, "CCSD(T)": 6.8}, "agreement": "The 4 methods agree in sign, and span 0.8, or 11% of ωB97M-V's value. They share the structures and the model of the water, whose errors aren't in that spread."}, {"model": "with no outer waters", "equation": "[TiO(H₂O)₅]²⁺ + NH₃ ⇌ [TiO(NH₃)(H₂O)₄]²⁺ + H₂O", "known_error": "We found too few measured constants of this sort to check it. As a rough guide, this is the check of our binding constants. Against 553 binding constants that were measured, or follow from measured constants, ωB97M-V's values with no outer waters were 9.3 powers of ten off on average (185% of their mean size), with a mean error of +9.3.", "log₁₀ K of exchange": {"ωB97M-V": 5.3, "PBE0-D3(BJ)": 6.0, "r²SCAN-D4": 5.4, "LC-ωPBE-D3(BJ)": 6.2, "CCSD(T)": 5.1}, "agreement": "The 5 methods agree in sign, and span 1.1, or 21% of ωB97M-V's value. They share the structures and the model of the water, whose errors aren't in that spread.", "in_another_continuum": {"ωB97M-V in C-PCM": 6.3}}], "free_energy's_parts_kJ_per_mol": {"ωB97M-V energy in a vacuum": -57.0, "ωB97M-V SMD solvation": 18.7, "B3LYP-D4 nuclear motion, with spin and symmetry": 7.9, "total with no outer waters": -30.4, "ωB97M-V change to the model with outer waters": -9.8, "total with 12 outer waters": -40.2}, "species": [{"species": "[TiO(H₂O)₅]²⁺", "spin": "singlet", "coordination_number": 6, "shape": "octahedral", "opposite_each_other": ["H₂O and H₂O", "H₂O and H₂O", "H₂O and O"], "bonds_to_the_centre": [{"donor": "O", "B3LYP-D4_lengths_Å": [1.616], "ωB97M-V_bond_orders": [2.12]}, {"donor": "H₂O", "B3LYP-D4_lengths_Å": [2.069, 2.074, 2.078, 2.078, 2.309], "ωB97M-V_bond_orders": [0.4, 0.4, 0.39, 0.39, 0.18]}], "ωB97M-V_charges_e": {"Ti": 1.46, "H₂O, on average": 0.22, "O": -0.54}, "most_positive_proton": {"on": "O", "ωB97M-V_charge_e": 0.457, "B3LYP-D4_bond_length_Å": 0.972}, "ωB97M-V_levels_eV": {"highest filled": -12.238, "lowest empty": -0.121}, "ωB97M-V_dipole_D": 10.23, "ωB97M-V_SMD_solvation_energy_kJ_per_mol": -983.9, "CCSD_T1_diagnostic": 0.0226, "B3LYP-D4_zero_point_energy_kJ_per_mol": 331.2, "symmetry_number": 4, "searched": {"relaxations by the learned potential": 264, "constitutions ranked by DFT": 16, "forms that DFT began to relax": 6}, "other_forms": [{"form": "[Ti(OH)₂(H₂O)₄]²⁺", "spin": "singlet", "shape": "octahedral", "donors": {"H₂O": 4, "OH": 2}, "free_energy_above_it_with_no_outer_waters_kJ_per_mol": {"ωB97M-V": 10.5, "PBE0-D3(BJ)": 5.5, "r²SCAN-D4": -2.2, "LC-ωPBE-D3(BJ)": 15.5}}, {"form": "[TiO(H₂O)₆]²⁺", "spin": "singlet", "shape": "pentagonal bipyramidal", "donors": {"O": 1, "H₂O": 6}, "free_energy_above_it_with_no_outer_waters_kJ_per_mol": {"ωB97M-V": 32.3, "PBE0-D3(BJ)": 35.7, "r²SCAN-D4": 27.1, "LC-ωPBE-D3(BJ)": 39.4}}], "forms_compared_with_outer_waters": {"about": "Each is from its own search, and as DFT left it. Their free energies are by ωB97M-V and the learned potential's vibrations, and are unsure by about 10 kJ/mol. ", "forms": [{"form": "[TiO(H₂O)₅]²⁺", "spin": "singlet", "shape": "octahedral", "donors": {"H₂O": 5, "O": 1}, "free_energy_kJ_per_mol": 0}, {"form": "[Ti(OH)₂(H₂O)₄]²⁺", "spin": "singlet", "shape": "octahedral", "donors": {"H₂O": 4, "OH": 2}, "free_energy_kJ_per_mol": 2}, {"form": "[TiO(H₂O)₆]²⁺", "spin": "singlet", "shape": "pentagonal bipyramidal", "donors": {"H₂O": 6, "O": 1}, "free_energy_kJ_per_mol": 41}]}, "its_clusters_with_outer_waters": [{"hydrogen_bonds_given_to_the_outer_waters": 9, "hydrogen_bonds_taken_from_them": 2, "ωB97M-V_charge_on_them_e": 0.73, "B3LYP-D4_bonds_to_the_centre_Å": {"O": [1.625], "H₂O": [2.032, 2.038, 2.077, 2.08, 2.508]}, "ωB97M-V_chemical_potential_less_that_with_no_outer_waters_kJ_per_mol": -43.9}, {"hydrogen_bonds_given_to_the_outer_waters": 10, "hydrogen_bonds_taken_from_them": 2, "ωB97M-V_charge_on_them_e": 0.79, "B3LYP-D4_bonds_to_the_centre_Å": {"O": [1.629], "H₂O": [2.034, 2.04, 2.065, 2.065, 2.54]}, "ωB97M-V_chemical_potential_less_that_with_no_outer_waters_kJ_per_mol": -38.7}]}, {"species": "NH₃", "spin": "singlet", "most_positive_proton": {"on": "N", "ωB97M-V_charge_e": 0.304, "B3LYP-D4_bond_length_Å": 1.023}, "ωB97M-V_most_negative_donor's_charge_e": -0.91, "ωB97M-V_levels_eV": {"highest filled": -10.225, "lowest empty": 1.528}, "ωB97M-V_dipole_D": 2.06, "ωB97M-V_SMD_solvation_energy_kJ_per_mol": -13.8, "CCSD_T1_diagnostic": 0.0081, "B3LYP-D4_zero_point_energy_kJ_per_mol": 88.7, "symmetry_number": 3, "searched": {"relaxations by the learned potential": 88, "constitutions ranked by DFT": 1, "forms that DFT began to relax": 1}, "its_clusters_with_outer_waters": [{"hydrogen_bonds_given_to_the_outer_waters": 0, "hydrogen_bonds_taken_from_them": 1, "ωB97M-V_charge_on_them_e": -0.11, "ωB97M-V_chemical_potential_less_that_with_no_outer_waters_kJ_per_mol": 13.4}, {"hydrogen_bonds_given_to_the_outer_waters": 0, "hydrogen_bonds_taken_from_them": 1, "ωB97M-V_charge_on_them_e": -0.12, "ωB97M-V_chemical_potential_less_that_with_no_outer_waters_kJ_per_mol": 7.4}, {"hydrogen_bonds_given_to_the_outer_waters": 1, "hydrogen_bonds_taken_from_them": 1, "ωB97M-V_charge_on_them_e": -0.1, "ωB97M-V_chemical_potential_less_that_with_no_outer_waters_kJ_per_mol": 12.0}]}, {"species": "[TiO(NH₃)(H₂O)₄]²⁺", "spin": "singlet", "coordination_number": 6, "shape": "octahedral", "opposite_each_other": ["H₂O and H₂O", "H₂O and NH₃", "H₂O and O"], "bonds_to_the_centre": [{"donor": "NH₃", "B3LYP-D4_lengths_Å": [2.162], "ωB97M-V_bond_orders": [0.42]}, {"donor": "O", "B3LYP-D4_lengths_Å": [1.62], "ωB97M-V_bond_orders": [2.1]}, {"donor": "H₂O", "B3LYP-D4_lengths_Å": [2.059, 2.067, 2.093, 2.323], "ωB97M-V_bond_orders": [0.41, 0.4, 0.38, 0.18]}], "ωB97M-V_charges_e": {"Ti": 1.44, "NH₃": 0.27, "H₂O, on average": 0.21, "O": -0.55}, "most_positive_proton": {"on": "O", "ωB97M-V_charge_e": 0.458, "B3LYP-D4_bond_length_Å": 0.972}, "ωB97M-V_levels_eV": {"highest filled": -12.166, "lowest empty": -0.048}, "ωB97M-V_dipole_D": 9.86, "ωB97M-V_SMD_solvation_energy_kJ_per_mol": -948.2, "CCSD_T1_diagnostic": 0.0225, "B3LYP-D4_zero_point_energy_kJ_per_mol": 366.5, "symmetry_number": 1, "searched": {"relaxations by the learned potential": 264, "constitutions ranked by DFT": 16, "forms that DFT began to relax": 6}, "other_forms": [{"form": "[Ti(NH₃)(OH)₂(H₂O)₃]²⁺", "spin": "singlet", "shape": "octahedral", "donors": {"NH₃": 1, "OH": 2, "H₂O": 3}, "free_energy_above_it_with_no_outer_waters_kJ_per_mol": {"ωB97M-V": 11.0, "PBE0-D3(BJ)": 6.0, "r²SCAN-D4": -1.1, "LC-ωPBE-D3(BJ)": 15.6}}, {"form": "[TiO(NH₃)(H₂O)₅]²⁺", "spin": "singlet", "shape": "pentagonal bipyramidal", "donors": {"NH₃": 1, "O": 1, "H₂O": 5}, "free_energy_above_it_with_no_outer_waters_kJ_per_mol": {"ωB97M-V": 30.2, "PBE0-D3(BJ)": 32.9, "r²SCAN-D4": 23.4, "LC-ωPBE-D3(BJ)": 37.4}}], "B3LYP-D4_harmonic_wavenumbers_cm⁻¹": "50 99 108 117 122 141 152 167 172 183 190 198 208 216 227 237 254 269 319 366 403 431 436 549 590 601 617 656 695 1019 1248 1560 1563 1571 1572 1586 1628 3441 3549 3551 3728 3730 3733 3755 3808 3810 3815 3830", "B3LYP-D4_atoms_Å": "Ti 0.000 0.000 0.000; N 1.346 -1.492 -0.797; H 2.295 -1.369 -0.431; H 1.411 -1.426 -1.818; H 1.064 -2.453 -0.579; O -1.117 -0.206 -1.718; O -1.583 0.984 0.953; O 0.915 -0.337 1.822; O -1.256 -1.859 0.601; O 0.838 1.314 -0.440; H -0.826 -2.657 0.947; H 1.477 0.326 2.257; H -1.202 0.492 -2.389; H -1.483 1.912 1.224; H -2.075 -1.761 1.114; H 0.514 -0.894 2.512; H -2.159 0.552 1.606; H -1.875 -0.808 -1.800", "forms_compared_with_outer_waters": {"about": "Each is from its own search, and as DFT left it. Their free energies are by ωB97M-V and the learned potential's vibrations, and are unsure by about 10 kJ/mol. ", "forms": [{"form": "[TiO(NH₃)(H₂O)₄]²⁺", "spin": "singlet", "shape": "octahedral", "donors": {"NH₃": 1, "H₂O": 4, "O": 1}, "free_energy_kJ_per_mol": 0}, {"form": "[Ti(NH₃)(OH)₂(H₂O)₃]²⁺", "spin": "singlet", "shape": "octahedral", "donors": {"NH₃": 1, "OH": 2, "H₂O": 3}, "free_energy_kJ_per_mol": 9}, {"form": "[TiO(NH₃)(H₂O)₅]²⁺", "spin": "singlet", "shape": "pentagonal bipyramidal", "donors": {"NH₃": 1, "H₂O": 5, "O": 1}, "free_energy_kJ_per_mol": 34}]}, "its_clusters_with_outer_waters": [{"hydrogen_bonds_given_to_the_outer_waters": 9, "hydrogen_bonds_taken_from_them": 2, "ωB97M-V_charge_on_them_e": 0.65, "B3LYP-D4_bonds_to_the_centre_Å": {"NH₃": [2.178], "O": [1.654], "H₂O": [2.015, 2.041, 2.058, 2.292]}, "ωB97M-V_chemical_potential_less_that_with_no_outer_waters_kJ_per_mol": -49.3}], "the_first_cluster's_B3LYP-D4_atoms_Å": "Ti 0.000 0.000 0.000; N 1.055 -1.680 -0.900; H 1.659 -2.200 -0.247; H 1.648 -1.375 -1.676; H 0.387 -2.353 -1.282; O -1.353 -0.121 -1.489; O -1.311 1.135 1.108; O 1.072 -0.235 1.721; O -1.209 -1.784 0.781; O 0.964 1.159 -0.681; H -0.718 -2.477 1.279; H 2.069 -0.312 1.708; H -1.368 0.535 -2.255; H -1.660 1.997 0.754; H -1.953 -1.482 1.356; H 0.723 -0.691 2.536; H -2.055 0.650 1.573; H -2.264 -0.534 -1.392; O -0.119 3.468 -1.802; H -0.839 3.615 -1.152; H 0.393 2.731 -1.402; O 0.146 -1.529 3.877; H 0.200 -2.410 3.427; H 0.800 -1.559 4.592; O -3.763 -1.176 -1.369; H -4.343 -0.976 -0.599; H -3.707 -2.143 -1.396; O -1.306 1.635 -3.433; H -2.191 1.921 -3.708; H -0.919 2.406 -2.940; O 3.682 0.718 -0.905; H 4.167 1.554 -0.974; H 2.729 0.970 -0.888; O 0.339 -3.593 2.162; H 0.148 -4.536 2.276; H 1.262 -3.528 1.809; O -2.468 -1.166 4.760; H -2.481 -0.462 5.426; H -1.516 -1.286 4.531; O -2.184 3.478 0.129; H -2.221 4.189 0.790; H -3.076 3.441 -0.253; O 3.681 -0.550 1.470; H 4.294 -0.172 2.119; H 3.823 -0.056 0.617; O -3.074 -0.450 2.218; H -3.999 -0.517 1.895; H -3.032 -0.664 3.182; O -5.431 -0.618 0.816; H -6.075 -1.321 1.001; H -5.962 0.192 0.734; O 2.804 -3.131 1.114; H 3.265 -2.284 1.314; H 3.498 -3.791 0.965"}], "run_times": ["a search by a learned potential (OrbMol-v2, with a cheap continuum), with single points by B3LYP-D4 in C-PCM water in PySCF, 4 runs (3 to 24 atoms): 18 to 254 s each on 8 vCPUs (AMD EPYC, Intel Xeon).", "relaxation of the likeliest forms by B3LYP-D4 in C-PCM water, in PySCF, 3 runs (17 to 21 atoms): 244 to 372 s each on 8 vCPUs (AMD EPYC).", "a search by a learned potential (OrbMol-v2, with a cheap continuum), with single points and forces by B3LYP-D4 in C-PCM water in PySCF, 2 runs (20 to 21 atoms): 174 to 307 s each on 8 vCPUs (AMD EPYC, Intel Xeon).", "relaxation of the likeliest forms by B3LYP-D4 in C-PCM water, in PySCF, 2 runs (3 to 4 atoms): 17 to 23 s each on 4 vCPUs (AMD EPYC).", "vibrations by B3LYP-D4 in C-PCM water, in PySCF, 2 runs (3 to 4 atoms): 5 to 7 s each on 4 vCPUs (AMD EPYC).", "def2-TZVPD single points in PySCF, in four functionals in SMD water, and in ωB97M-V also in C-PCM and a vacuum, 11 runs (3 to 21 atoms): 11 to 858 s each on 4 vCPUs (AMD EPYC).", "vibrations by B3LYP-D4 in C-PCM water, in PySCF, 7 runs (17 to 21 atoms): 204 to 401 s each on 16 vCPUs (AMD EPYC, Intel Xeon).", "a search for forms with more bound waters by a learned potential (OrbMol-v2, with a cheap continuum), with single points by B3LYP-D4 in C-PCM water in PySCF, 2 runs (20 to 21 atoms): 55 to 69 s each on 8 vCPUs (AMD EPYC).", "a search of outer waters by a learned potential (OrbMol-v2, with a cheap continuum), 12 runs (40 to 57 atoms): 514 to 1,646 s each on 32 vCPUs (AMD EPYC, Intel Xeon).", "relaxation with outer waters by B3LYP-D4 in C-PCM water, in PySCF, 21 runs (40 to 57 atoms): 252 to 1,693 s each on 16 vCPUs (AMD EPYC, Intel Xeon).", "a search of outer waters by a learned potential (OrbMol-v2, with a cheap continuum), with a closed-shell stand-in for the centre, 9 runs (53 to 57 atoms): 784 to 2,367 s each on 32 vCPUs (AMD EPYC, Intel Xeon).", "def2-TZVPD single points in PySCF, in three functionals in SMD water, 8 runs (53 to 56 atoms): 1,061 to 1,744 s each on 16 vCPUs (AMD EPYC, Intel Xeon).", "vibrations with outer waters by B3LYP-D4 in C-PCM water, in PySCF, 9 runs (40 to 54 atoms): 763 to 2,009 s each on 32 vCPUs (AMD EPYC, Intel Xeon).", "def2-TZVPD single points in PySCF, in three functionals in SMD water, 3 runs (40 atoms): 663 to 699 s each on 8 vCPUs (AMD EPYC).", "def2-TZVPD single points in PySCF, in three functionals in SMD water (57 atoms): 1,001 s on 32 vCPUs (AMD EPYC)."]}